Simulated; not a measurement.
{"step": "SiCl3OH* → SiCl2OH* + Cl*", "covered_by": "O*, 16 in the cell, or 11.8 a nm²", "face": "Mo₃Si(110)", "about": "Part of a network of reactions for the thermal atomic layer deposition of Mo3Si on itself. The slab was cut from the crystal at rev-vdW-DF2's lattice (a = 4.891 Å), and is 6.7 Å thick, with its lowest 44% of atoms held and Si outermost. In rev-vdW-DF2 it had the lowest surface energy of 15 endings of 5 low-index faces that aren't polar, each in its smallest cell, at chemical potentials midway between those of the film's equilibria with its two neighbouring solids. In rev-vdW-DF2's tests of this slab with Cl, CO and an adatom, a finer k-mesh than the energies' moved an energy of adsorption by up to 0.008 eV (0.5%), a wider cell (where the site was the same) by 0.005 eV (0.3%), and more held layers by 0.05 eV (3.1%), where the percentages are of those energies' mean size.", "method": "Plane-wave PAW DFT in our DFT code. rev-vdW-DF2 made the structures and vibrations, from starts that learned potentials proposed, and r²SCAN+rVV10, optB88-vdW and RPBE are single points on those structures. optB88-vdW is close kin to rev-vdW-DF2, so their agreement shows little. RPBE has no dispersion, so it binds large fragments too weakly, to the slab and to each other. A star marks what is adsorbed. Energies are electronic, with no zero-point energy unless they say so. PET-MAD ran with D3 dispersion. The slab is Mo48Si24, with its lowest 32 atoms held, in a cell of 1.35 nm² by 25 Å, with a dipole correction. Its k-mesh is 2×2 shifted for structures and 3×3 shifted for energies, which are extrapolated from a Gaussian smearing of 0.2 eV. Each energy had a search for lower electronic states. rev-vdW-DF2's also tested for a magnet, and the other methods have spin only where it found one. In a bond or a structure the slab's atoms are marked (s) and the layer's (l), and z is from the slab's highest atom under the layer alone. Atoms count as bonded within 1.22 times the sum of their covalent radii plus 0.1 Å, and hollows of different stacking aren't told apart. Wavenumbers are with the slab held still, so by the reduced mass the stretch of a bond to one of its atoms is too low, by up to about half where that atom is much the lighter. The layer is held still too, so the stretch of a heavy atom's bond to one of its light atoms can be several times too low. The layer's copies are spectators, and whatever the equation names is added to them. Every structure has that same count, which stay whole on the slab but are arranged anew, and its energy is taken against the layer alone, as its own search arranged it, which needn't be the lowest way. What is added can squeeze the spectators into the rest of a small cell, which can cost more than on a wide face at this coverage. Only a metal atom that is added, bare or in a complex, may bond to spectators, and not if one of its ligands is their like. Any other bond to one counts as another species, and so as another step. Whether such a layer would form, or last at a process's temperature, isn't tested here. Each reactant and product is at its lowest found, in a cell of its own with the whole layer. But SiCl3OH* was sought by landing the free molecule, so a lower form may lie behind a barrier. A path may pass through such a form, and the values still count from the given one.", "the_layer_alone_in_rev-vdW-DF2": {"copies_by_their_bonds": {"O to 2 Mo and 1 Si": 14, "O to 2 Si": 2}, "it_rebuilds_the_face": "It moves atoms of the slab by up to about 1.1 Å."}, "search": "The learned potential PET-MAD began 18 scans and 40 guesses with the bonds half made, tried tops in 160 further arrangements of the spectators, and refined the lowest. DFT tried 1 of its lowest paths, and a lower one may exist. Moves between sites, of the spectators too, are taken to be faster than the step.", "known_errors": ["Against 15 barriers of small molecules on Ru, Rh, Ir and NiAl, derived from measurements (three are those of functionals that match molecular beams, one of them RPBE), the mean absolute error was 0.41 eV (46% of the mean size) in rev-vdW-DF2, 0.50 (55%) in r²SCAN+rVV10, 0.35 (39%) in optB88-vdW and 0.16 (18%) in RPBE. On average rev-vdW-DF2 put the 7 from the gas 0.56 eV (77%) too low, the 5 splittings on the surface 0.29 eV (31%) too low and the 3 recombinations 0.28 eV (22%) too high. In rev-vdW-DF2, 29 differences between them of over 0.2 eV (0.87 on average) were 58% off, and 86% had the right sign. So rev-vdW-DF2 missed our pass mark (0.2 eV and 25%, with differences under 50% off and 85% right in sign). RPBE met it. Trends between faces are barely tested. No measured case had a halogen, a precursor or a large ligand, or was on Mo or a silicide.", "That check is of clean faces. Among spectators only two values were checked, water's binding among O on Ru and CO's barrier to burning among O on Rh (with 0.44 of a layer, against the measured 0.5), and the mean absolute error was 0.18 eV (20% of the mean size) in rev-vdW-DF2, 0.33 (37%) in r²SCAN+rVV10, 0.18 (21%) in optB88-vdW and 0.27 (30%) in RPBE. These are too few for a pass.", "A lower arrangement may exist. A fragment that is no step's reactant has seldom had such a start.", "Of 161 random states and tops on covered faces, a search twice as long from another seed found one lower by over 0.1 eV for 29 (18%), by 1.12 eV at most, and only a higher one for 25. It found one for 1 of the 2 that had none.", "In 14 random cases with no spin in the narrower cells, VASP's r²SCAN+rVV10 gave the saddles' heights over their two ends within 0.008 eV of this program's on average (1.0% of their mean size), and 0.04 eV at worst."], "outcome": "The top is a saddle that was converged on DFT's forces, with a negative curvature along its mode. DFT relaxations from its two sides gave the structures before and after it. Those could stop at 0.05 eV/Å, so either may be a shelf and no true minimum.", "top_above_the_reactants_eV": {"covered": {"rev-vdW-DF2": 1.26, "r²SCAN+rVV10": 1.26, "optB88-vdW": 1.26, "RPBE": 1.33, "range": "0.07 eV, 5% of their mean size (0.00 eV without RPBE)"}, "clean": {"rev-vdW-DF2": 0.23, "r²SCAN+rVV10": 0.28, "optB88-vdW": 0.28, "RPBE": 0.45}}, "top_above_the_free_molecule_eV": {"covered": {"rev-vdW-DF2": 0.32, "r²SCAN+rVV10": 0.26, "optB88-vdW": 0.14, "RPBE": 1.52, "range": "1.38 eV, 246% of their mean size (0.18 eV without RPBE)", "signs": "agree"}, "clean": {"rev-vdW-DF2": -0.36, "r²SCAN+rVV10": -0.38, "optB88-vdW": -0.4, "RPBE": 0.7}}, "top_above_the_products_eV": {"covered": {"rev-vdW-DF2": 1.15, "r²SCAN+rVV10": 1.26, "optB88-vdW": 1.2, "RPBE": 1.06, "range": "0.20 eV, 17% of their mean size (0.11 eV without RPBE)"}, "clean": {"rev-vdW-DF2": 1.16, "r²SCAN+rVV10": 1.0, "optB88-vdW": 1.15, "RPBE": 1.11}}, "reaction_energy_eV": {"covered": {"rev-vdW-DF2": 0.11, "r²SCAN+rVV10": -0.01, "optB88-vdW": 0.06, "RPBE": 0.28, "range": "0.29 eV, 252% of their mean size (0.12 eV without RPBE)", "signs": "too near zero to tell"}, "clean": {"rev-vdW-DF2": -0.93, "r²SCAN+rVV10": -0.72, "optB88-vdW": -0.87, "RPBE": -0.66}}, "rise_of_the_top_from_the_clean_face_eV": {"rev-vdW-DF2": 0.67, "r²SCAN+rVV10": 0.64, "optB88-vdW": 0.54, "RPBE": 0.82, "range": "0.28 eV, 42% of their mean size (0.13 eV without RPBE)", "signs": "agree"}, "rates": {"about": "By transition-state theory, at kT/h over the highest in free energy of the top and the two sides, with no tunnelling, diffusion or count of equivalent paths. Where two fragments meet, a constant is per site, and is to be multiplied by both coverages. The adsorbate's atoms vibrate harmonically on a rigid slab, with imaginary modes and those under 50 cm⁻¹ raised to that, which understates the entropy of what is loosely bound. They leave out the layer's own vibrations and the entropy of its arrangements.", "°C": [200, 300, 400], "forward": {"rev-vdW-DF2_zero_point_change_to_the_top_eV": -0.03, "rev-vdW-DF2_prefactor_over_the_top_at_300_°C_per_s": "8.0e+12", "log10_rate_constant_per_s": {"rev-vdW-DF2": [-0.2, 2.1, 3.8], "r²SCAN+rVV10": [-0.2, 2.1, 3.8], "optB88-vdW": [-0.2, 2.1, 3.8], "RPBE": [-1.0, 1.5, 3.2], "range": [0.8, 0.6, 0.6], "range_without_RPBE": [0.0, 0.0, 0.0]}}, "backward": {"rev-vdW-DF2_zero_point_change_to_the_top_eV": 0.01, "rev-vdW-DF2_prefactor_over_the_top_at_300_°C_per_s": "2.8e+12", "log10_rate_constant_per_s": {"rev-vdW-DF2": [0.2, 2.3, 3.8], "r²SCAN+rVV10": [-1.1, 1.3, 2.9], "optB88-vdW": [-0.3, 1.9, 3.4], "RPBE": [1.2, 3.1, 4.5], "range": [2.3, 1.8, 1.6], "range_without_RPBE": [1.3, 1.0, 0.9]}}, "from_the_gas": {"about": "Of an ideal gas that is trapped at every collision, and then either leaves or takes this step, on 15 sites a nm². It assumes a free way to where the path begins, which may be a ready hole in the layer, so the real chance may be orders of magnitude lower.", "collisions_per_site_and_s_at_10_Pa": [6600.0, 6000.0, 5500.0], "log10_chance_per_collision_if_the_way_in_is_free": {"rev-vdW-DF2": [-9.2, -8.5, -7.9], "r²SCAN+rVV10": [-8.6, -7.9, -7.5], "optB88-vdW": [-7.3, -6.9, -6.6], "RPBE": [-22.0, -19.0, -16.9], "range": [14.7, 12.1, 10.3], "range_without_RPBE": [1.9, 1.6, 1.3]}}}, "in_rev-vdW-DF2": {"apart": {"SiCl3OH*": "O to 1 Si", "Cl*": "Cl to 1 Si", "SiCl2OH*": "Si to 1 Mo and 1 Si; Cl to 1 Si"}, "along_the_path": {"before": {"eV_against_the_top_on_the_structures_mesh": -0.99, "parting_Si3–Cl4_Å": 2.06, "bonded": "no bond to the slab"}, "top": {"eV_against_the_top_on_the_structures_mesh": 0.0, "parting_Si3–Cl4_Å": 2.57, "bonded": "Cl to 1 Si"}, "after": {"eV_against_the_top_on_the_structures_mesh": -0.81, "parting_Si3–Cl4_Å": 3.44, "bonded": "Si to 1 Si; Cl to 1 Si"}}, "at_the_top": {"bonds_to_the_slab_Å": {"Cl4–Si(s)": [2.18]}, "own_bonds_Å": {"O1–H2": 1.0, "O1–Si3": 1.6, "Si3–Cl4": 2.57, "Si3–Cl5": 2.04, "Si3–Cl6": 2.05}, "bader_charge_e": -0.21, "bader_charges_e": {"O1": -1.41, "H2": 0.64, "Si3": 2.6, "Cl4": -0.67, "Cl5": -0.69, "Cl6": -0.69}, "work_function_eV": {"the_layer_alone": 5.89, "with_it": 5.88}, "wavenumbers_cm-1": "89i 54 58 77 83 93 143 157 199 236 274 299 463 547 707 940 1032 3137", "to_the_nearest_spectators_Å": ["H2–O(l) 1.63", "Cl4–O(l) 2.90", "Cl4–O(l) 2.97"], "structure_Å": "O1 0.00 0.00 2.59; H2 -0.31 -0.53 1.80; Si3 -0.20 1.59 2.60; Cl4 2.10 2.49 1.87; Cl5 -2.09 2.36 2.56; Cl6 0.48 2.22 4.43; Si(s) 2.90 2.90 -0.11; O(l) -0.68 -1.17 0.35; O(l) 3.45 4.45 0.22; O(l) 4.19 1.85 -0.13"}}, "notes": ["On the clean face, the reactants are still whole on both sides of the saddle, so it only changes how they're bound.", "In RPBE the reactant lies above the free molecule at this structure, so barriers and rates from that state mean little there."], "doubts": ["Some of these results are doubtful; see the notes after them."], "notes_on_the_results": {"doubts": ["SiCl3OH*, with the layer, moves an atom of the slab by about 1.13 Å, so it doesn't simply lie on the face as that was cut.", "On PET-MAD 17 of 112 starts of SiCl3OH* broke up, so it may split where it reaches the slab, as most of those starts put it in a ready hole in the layer. Its state is only the lowest that stayed whole.", "Cl*, with the layer, moves an atom of the slab by about 1.52 Å, so it doesn't simply lie on the face as that was cut.", "SiCl2OH*, with the layer, moves an atom of the slab by about 1.32 Å, so it doesn't simply lie on the face as that was cut.", "The top, with the layer, moves an atom of the slab by about 1.11 Å, so it doesn't simply lie on the face as that was cut."]}, "run_times": ["a search for a fragment's layers with the learned potential PET-MAD (104 atoms): 3,660 s on 16 vCPUs (AMD EPYC).", "anneals by molecular dynamics, and relaxations with a learned potential, and not DFT (88 atoms): 90 s on one shared H100.", "relaxations with a learned potential, and not DFT (88 atoms): 2 s on one shared H100.", "rev-vdW-DF2 relaxation of a slab in our DFT code, 5 runs (88 atoms): 62 to 151 s each on 16 vCPUs (AMD EPYC, Intel Xeon).", "rev-vdW-DF2 single point on a slab in our DFT code, with a search for lower electronic states, 4 runs (88 to 94 atoms): 37 to 637 s each on 16 vCPUs (AMD EPYC, Intel Xeon).", "a search for a fragment's poses with the learned potential PET-MAD (78 atoms): 631 s on 16 vCPUs (AMD EPYC).", "a search for a step's saddles with the learned potential PET-MAD, 2 runs (78 to 94 atoms): 1,310 to 4,155 s each on 16 vCPUs (AMD EPYC, Intel Xeon).", "a search for a fragment's poses among spectators with the learned potential PET-MAD (94 atoms): 810 s on 16 vCPUs (AMD EPYC).", "rev-vdW-DF2 search for a saddle and its ends in our DFT code, with the learned potential PET-MAD choosing the steps (94 atoms): 1,035 s on 16 vCPUs (Intel Xeon).", "r²SCAN+rVV10 single point on a slab in our DFT code, with a search for lower electronic states, 2 runs (88 to 94 atoms): 215 to 389 s each on 16 vCPUs (AMD EPYC, Intel Xeon).", "optB88-vdW single point on a slab in our DFT code, with a search for lower electronic states, 2 runs (88 to 94 atoms): 65 to 67 s each on 16 vCPUs (AMD EPYC, Intel Xeon).", "RPBE single point on a slab in our DFT code, with a search for lower electronic states, 2 runs (88 to 94 atoms): 70 to 112 s each on 16 vCPUs (AMD EPYC, Intel Xeon).", "rev-vdW-DF2 force constants of an adsorbate by finite differences in our DFT code (94 atoms): 998 s on 16 vCPUs (Intel Xeon)."]}